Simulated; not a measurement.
{"formula": "BaPd2AsP", "space_group": "I4/mmm", "property": "orbital make-up of the electronic states", "method": {"name": "r²SCAN, with Löwdin's projections of the states", "program": "our DFT code", "known_error": "In our tests on 61 crystals, our DFT code and VASP agreed within 0.05 eV on a centre and 1 point on a share nine times in ten, but another choice of orbitals often changes a share by 10 to 60% of itself, and typically moves a centre by 0.1 eV, or by 0.3 for an early metal's d and 0.7 for a metal's p."}, "notes": ["Our DFT code projects the states on free atoms' orbitals, made orthogonal by Löwdin's method, and our own script averages over energy, so counts and shares are approximate.", "A shell's centre is the mean energy of the middle 80% of its filled states, over all its element's atoms, and its marks are the means around their 10% and 90% points. Its count includes its share of the bonds, so a formally empty shell has one too.", "Energies are from the Fermi level, and states are counted down to −12 eV, or −17 for Ba 5p, As 4s, As 4p and P 3p. A shell may have gaps between its marks, so its centre is a mean and needn't be a level. Weight in a distant band can pull a mark far out, and the centre too.", "Densities of states are of both spins, and are converged to about 5%, except beside narrow peaks and in dips. Those at the Fermi level are averaged over about 0.1 eV, so beside a steep edge they take in its tail.", "The rest of the states lies in shells that aren't named, such as most elements' outer s, or in no orbital, as between the atoms. Most metals' empty p shells aren't projected on, so their neighbours' counts and shares take in part of that weight.", "The empty d shell of Ba is projected on for the shares, and not for the counts.", "The d shell of Ba is wide enough to take in part of the neighbours' states, so its weight at the Fermi level can be too high.", "These states are calculated without spin–orbit coupling, which would split Ba 5p."], "values": {"filled_shells": {"Ba 5p": {"electrons_per_atom": 6.0, "centre_eV": -13.17, "lower_mark_eV": -13.6, "upper_mark_eV": -11.4}, "Pd 4d": {"electrons_per_atom": 9.3, "centre_eV": -3.19, "lower_mark_eV": -5.2, "upper_mark_eV": -1.5}, "As 4s": {"electrons_per_atom": 1.7, "centre_eV": -11.04, "lower_mark_eV": -13.1, "upper_mark_eV": -6.3}, "As 4p": {"electrons_per_atom": 3.9, "centre_eV": -3.2, "lower_mark_eV": -5.9, "upper_mark_eV": -0.6}, "P 3p": {"electrons_per_atom": 3.8, "centre_eV": -3.55, "lower_mark_eV": -6.4, "upper_mark_eV": -0.8}}, "states_at_the_fermi_level_per_eV_per_atom": 0.32, "mean_states_per_eV_per_atom_in_ranges_from_the_fermi_level": {"−1.5 to 0 eV": 0.58, "−0.3 to 0 eV": 0.35, "0 to 0.3 eV": 0.38, "0 to 1.5 eV": 0.25}, "shares_at_the_fermi_level_percent": {"Pd 4d": 29, "P 3p": 24, "As 4p": 23, "Ba 5d": 14, "As 4s": 1, "the rest": 10}, "states_at_the_fermi_level_per_eV_per_atom_of_its_element": {"Ba 5d": 0.22, "Pd 4d": 0.24, "As 4s": 0.017, "As 4p": 0.36, "P 3p": 0.38}}, "structure": {"cell": {"a": 4.474, "c": 20.523}, "sites": [["Ba", "4e", 0, 0, 0.1275], ["Pd", "4c", 0, 0.5, 0], ["Pd", "4e", 0, 0, 0.2964], ["As", "4e", 0, 0, 0.4333], ["P", "4d", 0, 0.5, 0.25]], "relaxed_in": "r²SCAN", "starting_structure": "a calculated one, made by putting other elements into a structure from the Materials Project or the Crystallography Open Database and relaxing it with the learned potential PET-OMat"}, "ground_state": {"method": "r²SCAN", "program": "our DFT code", "energy_above_hull_meV_per_atom": 15, "magnetic_order": "none"}, "notes_on_the_results": {"notes": ["Within 1.5 eV of the Fermi level the density of states, per eV and atom and averaged over about 0.1 eV, is highest (0.76) at −1.30 eV. Within 1.5 eV of the Fermi level it is lowest (0.16) at +0.55 eV."]}, "run_times": {"this_property": ["Our DFT code, r²SCAN single point with density of states, 2 runs (10 atoms, 8×8×8 k-mesh, 15×15×15 k-mesh for the density of states): 33 to 34 s each on 16 vCPUs (AMD EPYC).", "Of these, the runs added for the analysis of the shells (methods run: r²SCAN) used 9.1 vCPU-minutes.", "Of these, the runs added for the analysis of the Fermi level (methods run: r²SCAN) used 8.8 vCPU-minutes.", "A calculation may also rest on runs that weren't added for it."]}}